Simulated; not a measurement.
{"formula": "Ba2Zn(BO3)2", "space_group": "R-3m", "property": "electronic permittivity and Born charges", "method": {"name": "HSE06 perturbation theory, with the ions held, on the structure from r²SCAN", "program": "dft", "known_error": "In our tests of HSE06 on 19 crystals without moments, the electronic permittivity was typically 2% from the measured one, and at worst 35% too low."}, "notes": ["The indices and the reflectance, at normal incidence, hold well below the gap and above the vibrations, and the polarisability is by Clausius and Mossotti's relation. A single permittivity is a mean over directions, and the single index and the reflectance follow from the mean electronic permittivity. The principal indices are listed lowest first, and the birefringence is their spread.", "Tensors have x along a and y in the plane of a and b, and a Born tensor is that of the atom at its site's listed position, with a row for each direction of the field.", "The structure's stability wasn't tested in HSE06.", "The remaining notes are on the crystal's structure and ground state.", "The gap in r²SCAN is typically 20 to 30% too narrow, by our tests."], "caution": "The crystal's structure or ground state is in some doubt; see the notes after the results.", "values": {"electronic_permittivity": 3.34, "refractive_index": 1.83, "principal_refractive_indices": [1.748, 1.865, 1.865], "birefringence": 0.117, "reflectance_below_the_gap": 0.086, "electronic_polarisability_Å3_per_formula_unit": 14.4, "electronic_permittivity_tensor": [[3.48, 0, 0], [0, 3.48, 0], [0, 0, 3.05]], "born_charges_e": [{"site": "Ba", "mean": 2.78, "tensor": [[2.98, 0, 0], [0, 2.98, 0], [0, 0, 2.39]]}, {"site": "Zn", "mean": 2.53, "tensor": [[2.6, 0, 0], [0, 2.6, 0], [0, 0, 2.39]]}, {"site": "B", "mean": 2.04, "tensor": [[2.79, 0, 0], [0, 2.79, 0], [0, 0, 0.53]]}, {"site": "O", "mean": -2.03, "tensor": [[-2.56, 0.36, -0.02], [0.36, -2.15, 0.01], [-0.08, 0.05, -1.37]]}]}, "structure": {"cell": {"a": 5.361, "c": 16.569}, "sites": [["Ba", "6c", 0, 0, 0.2239], ["Zn", "3a", 0, 0, 0], ["B", "6c", 0, 0, 0.4107], ["O", "18h", 0.1493, 0.8507, 0.5893]], "relaxed_in": "r²SCAN", "starting_structure": "a calculated one from the Open Quantum Materials Database"}, "ground_state": {"method": "r²SCAN", "program": "dft", "energy_above_hull_meV_per_atom": 22, "magnetic_order": "none"}, "notes_on_the_results": {"notes": ["The remaining notes are on the crystal's structure and ground state.", "The crystal lies 22 meV per atom above another structure of this formula, in space group Pca2_1."]}, "run_times": {"this_property": ["HSE06 single point (11 atoms, 25 k-points): 6 s on 16 vCPUs (AMD EPYC).", "HSE06 DFPT permittivity and Born charges with their ground state (11 atoms, 25 k-points, further k-points of its own for the field's response): 22 s on 16 vCPUs (AMD EPYC).", "Together these used 7.5 vCPU-minutes."]}}